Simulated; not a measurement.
{"formula": "CsCaTiF6", "space_group": "C2/m", "property": "magnetic ordering temperature, exchange couplings and magnons", "method": {"name": "r²SCAN+U (U = 1.4 eV on Ti) fit to collinear orders' energies, with a classical Monte Carlo", "program": "The DFT code and UppASD 6.0.2", "known_error": "On oxides and fluorides with a U it was mostly too low, and came within a quarter of the measured ordering temperature for 7 of 9 in our first test but only 1 of 11 in a second, where it gave 0.1 to 2 times the measured one, and it was far too high for a ferromagnetic iodide."}, "notes": ["These values belong to the calculated collinear order, which may well not be the real one, and another order would have others.", "The couplings are from the energies of collinear orders, with the relaxed crystal held. 14 runs were made, in cells of up to 36 atoms. The k-meshes have 18 to 27 points.", "The Curie–Weiss temperature is much rougher than an ordering temperature, and can have the wrong sign where couplings compete.", "A coupling's neighbours are the number of such pairs that an atom of its first site has, on average.", "With the same couplings, quantum spins S would have mean-field and Curie–Weiss temperatures (S + 1)/S times as large as these classical ones.", "With a U the couplings and magnons may still be too strong. Classical spins order too low, which can hide that in the temperature.", "An element's sites are numbered as they come in the structure.", "The remaining notes are on the crystal's structure and ground state.", "In our tests on five chlorides and bromides, the gap in r²SCAN with a U was up to 1.5 eV too narrow. We have tested no fluoride, whose gap may be several eV too narrow.", "r²SCAN+U can choose the wrong magnetic order, or give one to a crystal that really has none.", "A U can give moments to a compound with one d electron that really has none, as it does the metal SrVO₃, and VO₂, whose ions really pair.", "With a U, an order of the d orbitals can distort a crystal far more than it really does."], "caution": "Some of these results are doubtful; see the notes after them.", "values": {"curie_temperature_K": null, "mean_field_temperature_K": 20, "curie_weiss_temperature_K": 20, "model_keeps_the_order": true, "magnon_bandwidth_meV": 21, "spin_wave_stiffness_meV_Å2": 1.8, "exchange_stiffness_pJ_per_m": 0.0, "mean_spins_with_what_they_induce_μB": {"Ti1": 1.0, "Ti2": 1.0}, "chief_couplings": [{"pair": "Ti1–Ti2", "distance_Å": 3.91, "neighbours": 2, "J_meV": 2.57}, {"pair": "Ti1–Ti2", "distance_Å": 6.66, "neighbours": 4, "J_meV": 0.0}, {"pair": "Ti1–Ti1", "distance_Å": 7.69, "neighbours": 4, "J_meV": 0.0}, {"pair": "Ti1–Ti1", "distance_Å": 7.81, "neighbours": 2, "J_meV": -0.02}]}, "structure": {"cell": {"a": 13.228, "b": 7.862, "c": 7.813, "beta": 125.59}, "sites": [["Cs", "4i", 0.3648, 0, 0.6136], ["Ca", "4e", 0.25, 0.25, 0], ["Ti", "2a", 0, 0, 0], ["Ti", "2c", 0, 0, 0.5], ["F", "4i", 0.0375, 0, 0.2868], ["F", "4i", 0.345, 0, 0.1034], ["F", "8j", 0.1239, 0.1805, 0.0963], ["F", "8j", 0.1296, 0.1717, 0.6577]], "relaxed_in": "r²SCAN+U (U = 1.4 eV on Ti)", "starting_structure": "a calculated one from the Alexandria database"}, "ground_state": {"method": "r²SCAN+U", "program": "dft", "energy_above_hull_meV_per_atom": 43, "magnetic_order": "ferromagnetic", "kind_of_order_is_decided_in_this_method": false}, "notes_on_the_results": {"notes": ["They are fitted to E = −Σ J e·e over pairs of unit vectors, so a positive J favours parallel spins. There are 7 couplings, out to 7.8 Å, which take in those of longer bonds. Of the couplings, 3 are too small to tell from none, and taken as none. The fit has no separate term for one bond within that reach, at 7.81 Å, so its coupling is either missing or taken in by others. The fit misses the energies by 0.00 meV per spin, where those energies span 5.1 meV per spin.", "All of one atom's couplings add up to: Ti1 +5.12, Ti2 +5.14 meV.", "In the model this order is stable against every small turn, so no spiral, canting or other order lies lower.", "In a classical Monte Carlo (UppASD) it orders at 1.4 K, against 20 K in mean field. Its couplings of over a twentieth of the strongest join the spins only into chains. The Monte Carlo's figure then rests on what little holds the order together, and on the shape of the sample that was simulated, so it isn't given as a value. Whether and where the real crystal orders would also depend on quantum fluctuations and on the anisotropy, which is left out.", "The magnons are from linear spin-wave theory without anisotropy. Their stiffness is the geometric mean of three principal values that run from 0.21 to 77 meV Å².", "The remaining notes are on the crystal's structure and ground state.", "The crystal's relaxation began in space group Imma with 18 atoms in the primitive cell, and didn't keep that symmetry.", "The magnetic order is undecided, since the lowest states are too close to rank with confidence."]}, "run_times": {"this_property": ["r²SCAN+U single point, 12 runs (36 atoms, 18 k-points, spin-polarised): 8 to 56 s each on 16 vCPUs, summing to 5.1 min.", "r²SCAN+U single point, 2 runs (18 atoms, 3×3×3 k-mesh, spin-polarised): 26 to 28 s each on 4 vCPUs (Intel Xeon).", "UppASD, classical Heisenberg Monte Carlo temperature scan with the model's ground state and spin waves (2 spins and 9 couplings per cell, supercells of some thousands of spins): 25 s on 16 vCPUs (AMD EPYC).", "Together these used 92 vCPU-minutes."]}}